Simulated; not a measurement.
{"formula": "Ca2SnSe3", "space_group": "P-3m1", "property": "phonon spectrum", "method": {"name": "harmonic phonons by finite displacements in r²SCAN+rVV10", "program": "The DFT code for the forces and phonopy 4.13 for the interpolation, with our own scripts for the force constants and sums", "known_error": "In our tests of r²SCAN on insulators without moments, the highest optical frequency at Γ, without any longitudinal shift, was typically 1.3% from the measured one (91 crystals) and the entropy at 298 K 1.2% (62), with nine in ten within about 6 and 4%, but one soft polar mode was 30% too low."}, "notes": ["The force constants are from frozen waves at 4 distinct wavevectors, on a superlattice that is at least 8 Å across.", "The LO–TO splitting is from Born charges and ε∞ found by perturbation theory with r²SCAN.", "The optical frequencies at Γ are without the shift of the longitudinal modes.", "On a superlattice under 10 Å across the displacements may be off by 5% or more, since it has few of the long waves on which they rest.", "The sums over the modes are given whether or not the crystal survives to each temperature, and leave out anharmonicity and thermal expansion.", "An instability between the calculated wavevectors could be missed, as could a weak one to a uniform strain.", "The Debye temperature is that of a Debye spectrum with the same mean frequency, and can lie far from the usual one, which rests on the sound waves.", "The dispersion's lines are in the reciprocal axes of the conventional cell, and run from Γ up to the wave that doubles the primitive cell. A point with * is interpolated, which is least sure for the lowest branches, and can make a real mode imaginary. At ζ = 0 the longitudinal modes have their shift for that direction. On a superlattice under 10 Å across, a low mode with * can be off by half or more, as one was in our test of HfVGe.", "The values leave out spin–orbit coupling.", "The remaining notes are on the crystal's structure and ground state.", "The gap in r²SCAN+rVV10 is typically 20 to 30% too narrow, by our tests."], "structure": {"cell": {"a": 4.199, "c": 10.391}, "sites": [["Ca", "2d", "1/3", "2/3", 0.3366], ["Sn", "1a", 0, 0, 0], ["Se", "1b", 0, 0, 0.5], ["Se", "2d", "1/3", "2/3", 0.8265]], "relaxed_in": "r²SCAN+rVV10", "starting_structure": "a calculated one from the Open Quantum Materials Database"}, "values": {"has_imaginary_modes": false, "highest_frequency_cm-1": 258, "optical_frequencies_at_gamma_cm-1": [52, 52, 101, 101, 108, 108, 118, 134, 147, 170, 170, 179, 179, 211, 253], "highest_longitudinal_frequency_at_gamma_cm-1": 258, "frequencies_at_zone_boundary_cm-1": {"A": [37, 37, 55, 55, 64, 74, 74, 76, 124, 124, 157, 166, 166, 177, 181, 181, 253, 257], "M": [47, 54, 71, 75, 97, 108, 110, 113, 126, 128, 133, 146, 169, 173, 183, 188, 202, 233], "L": [48, 54, 81, 86, 92, 102, 104, 122, 122, 128, 128, 154, 166, 167, 184, 190, 202, 233]}, "dispersion_cm-1": {"(ζ, 0, 0)": {"ζ = 0": [0, 0, 0, 52, 76, 101, 101, 108, 118, 121, 134, 147, 170, 170, 179, 211, 240, 253], "ζ = 1/8*": [28, 36, 49, 54, 82, 95, 98, 112, 119, 120, 136, 148, 166, 176, 183, 204, 236, 243], "ζ = 1/4*": [49, 50, 73, 78, 87, 91, 99, 116, 119, 126, 138, 149, 163, 180, 185, 195, 213, 236], "ζ = 3/8*": [52, 54, 76, 78, 94, 96, 114, 115, 118, 125, 143, 148, 166, 171, 185, 193, 200, 234], "ζ = 1/2": [47, 54, 71, 75, 97, 108, 110, 113, 126, 128, 133, 146, 169, 173, 183, 188, 202, 233]}, "(ζ, ζ, 0)": {"ζ = 0": [0, 0, 0, 52, 76, 101, 101, 108, 118, 121, 134, 147, 170, 170, 179, 211, 240, 253], "ζ = 1/6*": [45, 61, 77, 80, 88, 95, 107, 114, 119, 126, 136, 147, 168, 176, 182, 204, 205, 231], "ζ = 1/4*": [47, 65, 77, 89, 101, 105, 114, 117, 118, 122, 130, 145, 164, 178, 188, 191, 206, 218], "ζ = 1/3*": [43, 73, 73, 99, 99, 108, 115, 118, 118, 118, 137, 137, 171, 171, 188, 202, 202, 207], "ζ = 1/2": [47, 54, 71, 75, 97, 108, 110, 113, 126, 128, 133, 146, 169, 173, 183, 188, 202, 233]}, "(0, 0, ζ)": {"ζ = 0": [0, 0, 0, 52, 52, 101, 101, 108, 108, 121, 134, 170, 170, 179, 179, 181, 253, 258], "ζ = 1/8*": [12, 12, 18, 52, 52, 95, 95, 113, 113, 114, 140, 169, 169, 180, 180, 181, 253, 258], "ζ = 1/4*": [24, 24, 35, 53, 53, 86, 86, 101, 118, 118, 148, 168, 168, 179, 180, 180, 253, 258], "ζ = 3/8*": [33, 33, 52, 54, 54, 78, 78, 87, 122, 122, 154, 167, 167, 177, 181, 181, 253, 258], "ζ = 1/2": [37, 37, 55, 55, 64, 74, 74, 76, 124, 124, 157, 166, 166, 177, 181, 181, 253, 257]}}, "density_of_states": {"bin_width_cm-1": 20, "percent_of_modes": [0, 1, 9, 9, 12, 17, 12, 7, 11, 11, 6, 5, 1]}, "mean_frequency_cm-1": 131, "mean_frequency_by_element_cm-1": {"Ca": 175, "Sn": 76, "Se": 120}, "debye_temperature_of_the_mean_frequency_K": 251, "widest_gap_cm-1": 0, "zero_point_energy_meV_per_atom": 24.3, "vibrational_free_energy_meV_per_atom": {"50 K": 24, "100 K": 18, "200 K": -6, "298 K": -41, "600 K": -193, "1000 K": -455}, "vibrational_entropy_J_per_K_mol_atoms": {"50 K": 5.2, "100 K": 15.2, "200 K": 29.8, "298 K": 39.2, "600 K": 56.3, "1000 K": 68.9}, "isochoric_heat_capacity_J_per_K_mol_atoms": {"50 K": 9.9, "100 K": 18.5, "200 K": 23.0, "298 K": 24.0, "600 K": 24.7, "1000 K": 24.9}, "isochoric_specific_heat_at_298_K_J_per_g_K": 0.331, "mean_on_site_force_constant_N_per_m": {"Ca": 77, "Sn": 50, "Se": 73}, "rms_displacement_along_one_axis_at_298_K_Å": {"Ca": 0.097, "Sn": 0.129, "Se": 0.096}, "rms_displacement_along_one_axis_at_0_K_Å": {"Ca": 0.052, "Sn": 0.047, "Se": 0.044}, "rms_displacement_by_axis_at_298_K_Å": {"Ca": {"c": 0.101, "perpendicular to c": 0.095}, "Sn": {"c": 0.139, "perpendicular to c": 0.123}, "Se": {"c": 0.097, "perpendicular to c": 0.095}}}, "ground_state": {"method": "r²SCAN+rVV10", "program": "dft", "energy_above_hull_meV_per_atom": 48, "magnetic_order": "none"}, "notes_on_the_results": {"notes": ["The zone's boundary is listed only where a wave doubles the cell. The softest mode there has 82% of its kinetic energy on Sn and 15% on Se, and moves the atoms mostly perpendicular to c. Sn moves furthest.", "The spectrum has no gap wider than 6 cm⁻¹."]}, "run_times": {"this_property": ["r²SCAN+rVV10 single point (6 atoms, 256 k-points): 10 s on 4 vCPUs (Intel Xeon).", "r²SCAN+rVV10 single point, 25 runs: from 8 s (6 atoms, 256 k-points) to 34 s (12 atoms, 128 k-points) on 16 vCPUs, summing to 7.5 min.", "r²SCAN DFPT permittivity and Born charges with their ground state (6 atoms, 144 k-points, further k-points of its own for the field's response): 30 s on 16 vCPUs (Intel Xeon).", "phonopy, phonon spectrum and thermal properties from given force constants (6 atoms): 2 s on 4 vCPUs (Intel Xeon).", "phonopy, phonon density of states from given force constants (6 atoms): 1 s on 4 vCPUs (Intel Xeon).", "phonopy, phonon dispersion from given force constants (6 atoms): 1 s on 4 vCPUs (Intel Xeon).", "Together these used 2.1 vCPU-hours."]}}